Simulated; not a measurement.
{"formula": "ScCo2Ga", "space_group": "Fm-3m", "property": "magnetic moments under pressure", "method": {"name": "r²SCAN, from cells of slightly less and more volume with the shape and atoms relaxed, at 0 K", "program": "dft", "known_error": "In our tests of r²SCAN on three strongly magnetic metals, the net moment's fall with pressure was within 12% of the measured one in two of them, but three times too small in YFe₂, and in 29 crystals whose d ln m/d ln V was 1 or more, another meta-GGA found no magnetic order in half, and typically differed by a factor of two in the rest."}, "notes": ["The remaining notes are on the crystal's structure and ground state.", "r²SCAN puts the magnetic metals Cr, Fe and Co too low in energy beside many of their compounds, so one that has been made can seem unstable, most of all where that element is among its competing phases.", "r²SCAN can give a metal moments that are too large, or that the real one lacks, and can choose the wrong order."], "caution": "The crystal's structure or ground state is in some doubt; see the notes after the results.", "structure": {"cell": {"a": 5.967}, "sites": [["Sc", "4a", 0, 0, 0], ["Co", "8c", 0.25, 0.25, 0.25], ["Ga", "4b", 0.5, 0.5, 0.5]], "relaxed_in": "r²SCAN", "starting_structure": "a calculated one from the Open Quantum Materials Database"}, "values": {"log_moment_slope_with_log_volume": 4.64, "hydrostatic_bulk_modulus_GPa": 108}, "ground_state": {"method": "r²SCAN", "program": "dft", "energy_above_hull_meV_per_atom": 39, "magnetic_order": "antiferromagnetic"}, "notes_on_the_results": {"notes": ["With 2% less and more volume (steps of 0.02 in ln V), and the shape and atoms relaxed, in the same magnetic order, the pressure changes by +2.38 and −1.96 GPa, which is a bulk modulus of 108 GPa.", "The integral of the spin density's size, which is 0.62 μB per atom, changes by −9.05% when squeezed and by +9.51% when stretched, so d ln m/d ln V is 4.64.", "The remaining notes are on the crystal's structure and ground state.", "In its magnetic order, a distortion strains the crystal by up to 1.5%, which is averaged out in the structure that is given."]}, "run_times": {"this_property": ["r²SCAN relaxation in a fixed cell, 5 runs (8 atoms, 768 k-points, spin-polarised, 1 step): 9 to 26 s each on 16 vCPUs, summing to 87 s."]}}